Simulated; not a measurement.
{"formula": "CaMgSi2O6", "space_group": "C2/c", "property": "the elastic constants, and the bulk, shear and Young's moduli, in a hybrid", "method": {"name": "small strains in a hybrid, starting from the crystal as relaxed in B3LYP", "program": "dft", "run_in": "B3LYP", "as_run": ["The DFT code strained the relaxed crystal in B3LYP. Its stresses are corrected for a coarse k-mesh by runs of r²SCAN."], "by_quantity": ["bulk modulus: B3LYP, Hill's mean"], "in_general": "The crystal is strained slightly along each independent direction, in the hybrid that relaxed it and its own magnetic order. Each cell's atoms are relaxed on a coarse k-mesh, and r²SCAN's change of stress on a fine one corrects for that, except in a magnetic or correlated insulator, or where a strain nearly closes r²SCAN's gap. The moduli are Hill's means at 0 K. The DFT code relaxes the crystal and each strained cell's atoms, and gives the stresses. Our own scripts combine them and fit the constants."}, "notes": ["The DFT code strained the relaxed crystal in B3LYP. Its stresses are corrected for a coarse k-mesh by runs of r²SCAN."], "values": {"bulk_modulus_in_GPa": 102, "shear_modulus_in_GPa": 66, "Young's_modulus_in_GPa": 163}, "structure": {"cell": {"a": 9.86, "b": 9.003, "c": 5.315, "beta": 106.58}, "sites": [["Ca", "4e", 0, 0.2027, 0.25], ["Mg", "4e", 0, 0.5933, 0.25], ["Si", "8f", 0.2137, 0.0924, 0.7669], ["O", "8f", 0.1163, 0.4124, 0.1422], ["O", "8f", 0.137, 0.2475, 0.6817], ["O", "8f", 0.1516, 0.0138, -0.0034]], "relaxed_in": "B3LYP", "starting_structure": "a measured one from the Crystallography Open Database"}, "notes_on_the_results": {"notes": ["Elastic constants in GPa (atoms relaxed under strains of about 1%, x along a and y in the plane of a and b): C₁₁ = 190, C₁₂ = 62.0, C₁₃ = 50.5, C₂₂ = 169, C₂₃ = 58.9, C₃₃ = 272, C₄₄ = 78.7, C₅₅ = 51.2, C₆₆ = 63.7, C₁₅ = 28.4, C₂₅ = 16.8, C₃₅ = 24.2, C₄₆ = 10.0.", "A polycrystal, by Hill's mean: bulk modulus 102 GPa, shear modulus 66.3 GPa, Young's modulus 163 GPa, Poisson's ratio 0.23.", "Held at the hybrid's lattice and not its own, and with its atoms relaxed, r²SCAN gives a bulk modulus of 98.3 GPa and a shear modulus of 67.3 GPa."]}, "run_times": {"this_calculation": ["r²SCAN relaxation in a fixed cell for the elastic constants, 9 runs (20 atoms, 90 k-points): from 23 s to 62 s (both of those: 8 steps) on 16 vCPUs, summing to 5.2 min.", "B3LYP relaxation in a fixed cell for the elastic constants, 8 runs (20 atoms, 12 k-points): from 75 s (5 steps) to 2.8 min (7 steps) on 16 vCPUs, summing to 17 min.", "r²SCAN single point for the elastic constants, 12 runs (20 atoms): from 3 s (12 k-points) to 10 s (90 k-points) on 4 vCPUs (AMD EPYC), summing to 72 s.", "r²SCAN single point for the elastic constants, 4 runs (20 atoms, 90 k-points): 3 to 11 s each on 16 vCPUs, summing to 22 s.", "Together these used 6.1 vCPU-hours."]}}